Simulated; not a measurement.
{"formula": "CsKSiSe3", "space_group": "C2/m", "property": "refractive index and optical absorption", "method": {"name": "r²SCAN+rVV10 by independent particles, moved to HSE06's gap, without excitons, local fields, phonons or spin–orbit coupling", "program": "dft", "known_error": "In our tests on 54 crystals with direct gaps over 1.2 eV, it missed the refractive index measured below the gap by 3% on average, while Abbe numbers were about a quarter too high, and absorption near the edge was often only half the measured."}, "notes": ["The onsets share the error of HSE06's gap. In our tests on 150 semiconductors to which it gave 1 to 4 eV, HSE06 missed the measured gap by 0.3 eV on average, and was up to about 1 eV too narrow in ionic ones.", "Coordinates of k are in the reciprocal axes of the conventional cell.", "The remaining notes are on the crystal's structure and ground state.", "The gap in r²SCAN+rVV10 is typically 20 to 30% too narrow, by our tests."], "values": {"refractive_index_at_long_wavelengths": 2.03, "electronic_permittivity": 4.13, "refractive_index_at_589_nm": 2.11, "refractive_index_at_589_nm_by_polarisation": {"along b": 2.02, "at 11° from a": 2.15, "at 48° from c": 2.17}, "birefringence_at_long_wavelengths": 0.117, "birefringence_at_589_nm": 0.141, "abbe_number": 17, "onset_of_direct_absorption_at_1_per_μm_eV": 3.41, "onset_above_band_gap_eV": 0.45, "onset_of_direct_absorption_at_10_per_μm_eV": 4.15, "direct_absorption_at_589_nm_per_μm": 0, "efficiency_of_an_ideal_solar_cell_0.5_μm_thick_by_direct_absorption_percent": 1.5}, "structure": {"cell": {"a": 13.843, "b": 7.129, "c": 10.082, "beta": 127.14}, "sites": [["Cs", "4i", 0.1995, 0, 0.8207], ["K", "4i", 0.4168, 0, 0.6369], ["Si", "4i", 0.1226, 0, 0.1876], ["Se", "4g", 0, 0.2423, 0], ["Se", "4i", 0.1201, 0, 0.405], ["Se", "4i", 0.3051, 0, 0.2464]], "relaxed_in": "r²SCAN+rVV10", "starting_structure": "a calculated one from the Open Quantum Materials Database"}, "ground_state": {"method": "r²SCAN+rVV10", "program": "dft", "energy_above_hull_meV_per_atom": 1, "magnetic_order": "none"}, "notes_on_the_results": {"notes": ["Every transition is moved up by 0.60 eV, which makes the least direct gap 3.05 eV, as in HSE06. The band gap in HSE06 is 2.95 eV, and without phonons nothing is absorbed between the two.", "The transition across r²SCAN+rVV10's least direct gap, at the zone-boundary point k = (1, 0, −0.5), is forbidden or nearly so: its Kane energy 2|p|²/m is under 0.01 eV. The first transition at that point whose mean Kane energy is 1 eV or more lies 1.06 eV higher.", "Direct absorption that is under 1 per μm, but can still matter in a thick piece, begins at the least direct gap of 3.05 eV.", "Some polarisation reaches 1 per μm at 3.38 eV, and at 3.50 eV all of them do, a spread of 0.12 eV. The first polarisation lies at 51° from c and the last at 24° from a, 80° apart.", "Up to 10 eV, the mean ε₂, smoothed by 0.1 eV, has a peak of 7.9 at 7.2 eV.", "Sunlight (AM1.5G) offers 2.1 mA/cm² above the band gap of 2.95 eV, of which a film 500 nm thick on a mirror, with no reflection at its front, absorbs 0.6 by direct transitions. With only the radiative loss of a perfect absorber with that gap, a film's efficiency would be 1.5%.", "The remaining notes are on the crystal's structure and ground state.", "The crystal's relaxation began in space group P-1 with 12 atoms in the primitive cell, and ended within 0.03 Å of the higher symmetry of space group C2/m."]}, "run_times": {"this_property": ["HSE06 single point with band energies (12 atoms, 36 k-points, bands at 7 k-points): 19 s on 32 vCPUs (Intel Xeon).", "r²SCAN+rVV10 single point with independent-particle optics (12 atoms, 48 k-points, 139 bands, k·p interpolation between the k-points): 38 s on 16 vCPUs (Intel Xeon).", "r²SCAN+rVV10 single point with independent-particle optics (12 atoms, 48 k-points, 1 k-point for the optics, 24 empty bands): 18 s on 16 vCPUs (Intel Xeon).", "Together these used 25 vCPU-minutes."]}}